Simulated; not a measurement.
{"formula": "SnS2", "space_group": "R-3m", "property": "point defect", "of": {"defect": "F on S's site", "site": ["S", "6c", 0, 0, 0.1385]}, "method": {"name": "DD-RSH-CAM supercell at one k-point, with the atoms held where r²SCAN+rVV10 left them after a search in PBEsol, and corrected for its size", "program": "VASP 6.6.1, with our DFT code for the band gap and the permittivities, and pydefect 0.10.1 for the correction", "known_error": "Seventeen donors' levels were 0.19 eV from measured ones on average, but the six deeper than 0.1 eV were 0.4 off and the worst 1.7."}, "notes": ["Charges from +1 to −1 were calculated, in a supercell of 63 atoms whose images lie 9.7 Å apart. There, at one mean-value k-point, away from Γ, VASP relaxed 13 defect structures with PBEsol, and then, with r²SCAN+rVV10, the best at each charge that the defect held. A relaxation stops, often at its first step in the second functional, once it is predicted to gain under 4 meV more in the first or 8 meV in the second, and that gain is counted. One that runs out of steps may have up to 50 meV left. The size correction (after Kumagai and Oba) uses a static permittivity of 5.6 to 16.9 by axis. Of three sites it is on the one that is lowest at a charge of +1, by 0.01 and 0.01 eV in PBEsol. Its other charges were started only there, and on another site its levels may differ.", "VASP then ran DD-RSH-CAM on four of the defect's structures and on the perfect cell, with the atoms held. Those are the states that were stable in r²SCAN or might become so, and the hybrid hasn't tested any other charge. The valence-band top is the perfect cell's highest level, moved by r²SCAN's step from its k-point to the true top, and the gap of 2.7 eV is DD-RSH-CAM's by our DFT code. These values leave out spin–orbit coupling, which hardly changes the ground state's gap. DD-RSH-CAM's share of exact exchange falls from 100% at short range to 15% at long range, which is the inverse of the crystal's electronic permittivity, and is half way between at 0.4 Å.", "Only the nearest neighbours are listed, so longer bonds may be left out.", "The remaining notes are on the crystal's structure and ground state.", "The gap in r²SCAN+rVV10 is typically 20 to 30% too narrow, by our tests."], "caution": "Some of these results are doubtful; see the notes after them.", "structure": {"cell": {"a": 3.661, "c": 53.699}, "sites": [["Sn", "3a", 0, 0, 0], ["Sn", "6c", 0, 0, 0.4445], ["S", "6c", 0, 0, 0.1385], ["S", "6c", 0, 0, 0.2494], ["S", "6c", 0, 0, 0.3606]], "relaxed_in": "r²SCAN+rVV10", "starting_structure": "a calculated one from the Materials Cloud three-dimensional crystals database, as copied in the data set Massive Atomic Diversity"}, "values": {"host_band_gap_eV": 2.65, "stable_charges": [1, 0, -1], "further_charges_may_be_stable": true, "transition_levels": [{"charges": "+1/0", "above_valence_band_eV": 2.21, "below_conduction_band_eV": 0.44}, {"charges": "0/-1", "above_valence_band_eV": 2.53, "below_conduction_band_eV": 0.12}]}, "ground_state": {"method": "r²SCAN+rVV10", "program": "our DFT code", "energy_above_hull_meV_per_atom": 0, "magnetic_order": "none"}, "notes_on_the_results": {"notes": ["As the Fermi level rises through the gap, the defect's charge goes from +1 to 0, then −1. (+1/0) lies 2.21 eV above the valence-band top and 0.44 eV below the conduction-band bottom. (0/−1) lies 2.53 eV above the valence-band top and 0.12 eV below the conduction-band bottom.", "Counting from the valence-band top, the study from r²SCAN+rVV10's energies, in HSE06's gap of 2.3 eV, has (+1/0) at 1.80 eV. That puts (+1/0) 0.47 eV below HSE06's conduction-band bottom. That study's energy at a charge of 0 isn't plain r²SCAN's, whose self-interaction tends to spread a carrier. The trapped electron's energy is taken from its orbital, as calculated in the same structure without that carrier. Not all of that study's levels are settled.", "At a charge of +1, it has 3 Sn at 2.37 Å, where S had 3 Sn at 2.57 Å, and lies 0.6 Å off the site. At a charge of 0, with one unpaired electron and 38% of the atoms' spin on one Sn, it has 3 Sn at 2.26 to 2.60 Å, where S had 3 Sn at 2.57 Å, and lies 0.6 Å off the site. At a charge of −1, it has 3 Sn at 2.23 to 2.71 Å, where S had 3 Sn at 2.57 Å, and lies 0.7 Å off the site.", "With self-interaction taken out, the study in r²SCAN traps an electron 0.47 eV from the conduction-band bottom, at a charge of 0. Methods can differ by half an eV or more on such a carrier, even on one structure.", "No starting structure put a second electron into the first one's distortion, so a state with two may lie lower than any here, which would deepen its level or add one."]}, "run_times": {"this_property": ["Our DFT code, r²SCAN DFPT permittivity and Born charges with their ground state (9 atoms, 100 k-points, further k-points of its own for the field's response): 49 s on 4 vCPUs (Intel Xeon 6975P-C).", "Our DFT code, RPA@r²SCAN dielectric matrix at one q-point with its ground state (9 atoms, 16 k-points, 867 empty bands, 150 eV screening cutoff): 17 s on 16 vCPUs (AMD EPYC).", "Our DFT code, DD-RSH-CAM single point (9 atoms, 49 k-points): 29 s on 16 vCPUs (AMD EPYC).", "Our DFT code, DD-RSH-CAM's screened stand-in single point with band energies (9 atoms, 49 k-points, bands at 2 k-points): 42 s on 16 vCPUs (AMD EPYC).", "Our DFT code, r²SCAN single point, 2 runs (9 atoms): 4 s (49 k-points) and 8 s (200 k-points) on 4 vCPUs (AMD EPYC).", "Our DFT code, r²SCAN single point with band energies, 3 runs (9 atoms): from 6 s (49 k-points, bands at 28 k-points) to 8 s (49 k-points, bands at 39 k-points) on 4 vCPUs (AMD EPYC), summing to 21 s.", "Our DFT code, HSE06 single point with band energies (9 atoms, 49 k-points, bands at 2 k-points): 26 s on 16 vCPUs (AMD EPYC).", "Our DFT code, r²SCAN DFPT Γ-point phonons, permittivity and Born charges with their ground state (9 atoms, 100 k-points, further k-points of its own for the field's response): 23 s on 16 vCPUs (AMD EPYC).", "pydefect, finite-size charge corrections, 20 runs: 2 to 5 s each on 4 vCPUs, summing to 62 s.", "Its runs, timed or not, include those on the perfect crystal, and the semilocal search for the defect's structures."]}}